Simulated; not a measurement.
{"formula": "Ag4HfF10", "space_group": "I4/m", "property": "magnetic ordering temperature, exchange couplings and magnons", "method": {"name": "r²SCAN linear response, with a classical Monte Carlo", "program": "The DFT code and UppASD 6.0.2"}, "notes": ["These values belong to the calculated collinear order, which may well not be the real one, and another order would have others.", "The spins are turned slightly, with all the electrons free to relax, and the energy is mapped on E = −Σ J e·e over pairs of unit vectors, so a positive J favours parallel spins.", "The Curie–Weiss temperature is much rougher than an ordering temperature, and can have the wrong sign where couplings compete.", "A coupling's neighbours are the number of such pairs that an atom of its first site has, on average.", "An element's sites are numbered as they come in the structure.", "The values leave out spin–orbit coupling.", "The remaining notes are on the crystal's structure and ground state.", "Without a U, r²SCAN can turn an insulating oxide or halide with moments into a metal.", "r²SCAN can give a metal moments that are too large, or that the real one lacks, and can choose the wrong order."], "caution": "Some of these results are doubtful; see the notes after them.", "values": {"curie_temperature_K": 59, "mean_field_temperature_K": 187, "curie_weiss_temperature_K": 187, "model_keeps_the_order": true, "magnon_bandwidth_meV": 348, "spin_wave_stiffness_meV_Å2": 154, "exchange_stiffness_pJ_per_m": 0.62, "mean_spins_with_what_they_induce_μB": {"Ag": 0.5}, "chief_couplings": [{"pair": "Ag–Ag", "distance_Å": 3.72, "neighbours": 1, "J_meV": 34.8}, {"pair": "Ag–Ag", "distance_Å": 3.77, "neighbours": 4, "J_meV": 2.3}, {"pair": "Ag–Ag", "distance_Å": 3.85, "neighbours": 2, "J_meV": 0.7}, {"pair": "Ag–Ag", "distance_Å": 3.98, "neighbours": 2, "J_meV": 1.0}, {"pair": "Ag–Ag", "distance_Å": 5.4, "neighbours": 2, "J_meV": 0.9}]}, "structure": {"cell": {"a": 8.612, "c": 5.404}, "sites": [["Ag", "8h", 0.1968, 0.4114, 0], ["Hf", "2a", 0, 0, 0], ["F", "4d", 0, 0.5, 0.25], ["F", "16i", 0.1146, 0.1649, 0.2274]], "relaxed_in": "r²SCAN", "starting_structure": "a calculated one from the Alexandria database"}, "ground_state": {"method": "r²SCAN", "program": "dft", "energy_above_hull_meV_per_atom": 45, "magnetic_order": "ferromagnetic", "kind_of_order_is_decided_in_this_method": false}, "notes_on_the_results": {"notes": ["An oxide or a halide without a gap is often a false metal, whose couplings can be far from the real crystal's.", "In this calculation it is a metal. The moment on F1 (0.17 μB) counts as induced, and not as a spin. Induced moments are by Hirshfeld's partitioning. Divalent silver is like divalent copper, for which KCuF₃ came out over four times too warm, and it has hardly been tested here.", "All of one atom's couplings add up to: Ag +48.3 meV. The model fades them out between 12 and 24 Å, and each sum is of the faded ones, though the chief couplings are given whole.", "In the model this order is stable against every small turn, so no spiral, canting or other order lies lower.", "Moments this small change their size as they turn, which the model leaves out, so the temperatures may be wrong by a factor of two or more.", "The magnons are from linear spin-wave theory without anisotropy. Their stiffness is the geometric mean of three principal values that run from 120 to 260 meV Å². The higher magnons would be broadened by the electrons' spin flips. The model holds these small moments at a fixed size, so its magnons may be far off.", "The response is on a k-mesh of 648 points, with a smearing of 0.1 eV.", "A metal's distant couplings converge slowly. In our test on 142 metals of up to 16 atoms, by the force theorem, a k-mesh 1.5 times as fine, with the couplings faded out by 36 Å, changed the mean-field temperature by a median 1%. It changed those stiffnesses and magnon speeds that we would give as values by a median 3%, and one in ten by over 14%, and it reversed the order's stability against small turns in 9 of the metals.", "The remaining notes are on the crystal's structure and ground state.", "The magnetic order is undecided, since the lowest states are too close to rank with confidence.", "The ground state's Fermi level lies about 0.2 eV below a gap of about 2.6 eV, with 2 holes between them for every 15 atoms."]}, "run_times": {"this_property": ["r²SCAN single point (15 atoms, 96 k-points, spin-polarised, light settings): 13 s on 4 vCPUs (AMD EPYC).", "r²SCAN single point with exchange couplings (15 atoms, 648 k-points, spin-polarised): 5.5 min on 16 vCPUs (Intel Xeon).", "UppASD, classical Heisenberg Monte Carlo temperature scan with the model's ground state and spin waves (4 spins and 2,326 couplings per cell, supercells of some thousands of spins): 3.5 min on 2 vCPUs (Intel Xeon).", "Together these used 97 vCPU-minutes."]}}